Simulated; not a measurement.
{"formula": "CrRuF6", "space_group": "R-3", "property": "magnetocrystalline anisotropy and orbital moments", "method": {"name": "r²SCAN with spin–orbit coupling, by second variation with a local stand-in for r²SCAN's exchange–correlation kernel in the spins' response", "program": "dft", "known_error": "Our tests hardly cover such a crystal, and so don't give its error."}, "notes": ["In the calculated order, spins are opposed in all of the Cr–Ru pairs at 3.64 Å and in none of the Cr–Cr pairs at 4.94 Å. The real crystal's pattern can be another.", "Orbital moments are means over a site's atoms, within atomic spheres, in second variation, and positive where parallel to the atom's spin.", "With 4d and 5d ions we have set three insulators against measurements, whose sizes are uncertain by a factor of two or three. For SrRu₂O₆ and NaOsO₃ r²SCAN gave the measured easy axis, but a smaller size, by up to about five times, or fifteen with canting left out. For (NH₄)₂ReF₆, with rubidium standing in for its ammonium, it gave about twice the size that a powder's susceptibility suggests, and the other sign.", "The finest k-mesh has 1,568 points, with 64 empty bands and a smearing of 0.05 eV.", "The anisotropy is for 0 K, and includes the dipolar energy. We haven't tested the orbital moments against measurements.", "The remaining notes are on the crystal's structure and ground state.", "r²SCAN+U can choose the wrong magnetic order, or give one to a crystal that really has none."], "caution": "Some of these results are doubtful; see the notes after them.", "values": {"anisotropy_constant_MJ_per_m3": -2.31, "anisotropy_energy_meV_per_magnetic_atom": -0.69, "easy_plane_at_right_angles_to": "c", "direction_is_clear_of_the_known_error": null, "field_that_turns_it_out_of_the_plane_T": 24, "spin_magnetisation_T": 0.24, "orbital_moments_μB": {"spins along c": {"Cr": -0.017, "Ru": 0.005}, "spins along a": {"Cr": -0.026, "Ru": 0.102}}}, "structure": {"cell": {"a": 4.944, "c": 13.525}, "sites": [["Cr", "3a", 0, 0, 0], ["Ru", "3b", 0, 0, 0.5], ["F", "18f", -0.0251, 0.3148, 0.4144]], "relaxed_in": "r²SCAN+U (U = 1 eV on Cr)", "starting_structure": "a calculated one from the Open Quantum Materials Database"}, "ground_state": {"method": "r²SCAN+U", "program": "dft", "energy_above_hull_meV_per_atom": 12, "magnetic_order": "ferrimagnetic"}, "notes_on_the_results": {"notes": ["These values may be far off, even in sign, since it is an insulator whose Ru has 3 of one spin's d orbitals, and 2 of the other's, over 80% full.", "Spin–orbit coupling is added to the collinear state by second variation. In r²SCAN the spin moments within atomic spheres are Cr 2.42, Ru −0.63 μB. This calculation leaves out the U, so its moments and gap differ from the ground state's. The magnetic atoms are taken to be those of Cr and Ru. Without spin–orbit coupling, and on a rough k-mesh, the gap is about 0.8 eV.", "The spins come out lying in the plane at right angles to c. Along c they cost 0.69 meV per magnetic atom more, so K = −2.31 MJ/m³.", "In meV per magnetic atom, the energy along a less that along c is made of −0.69 from spin–orbit coupling in second variation and +0.00 from the dipolar fields of every atom's moment, an anion's too (without a sample's shape). Half the change in each element's spin–orbit energy is Cr −0.04, Ru −0.72, F +0.02. That splits what two elements cause together equally between them, and would add up to the first part if second order were exact.", "As a magnet it has no easy axis, and so no magnetic hardness.", "The DFT code's own check of how the spins respond is poor here, so second variation may be far off a self-consistent result.", "The remaining notes are on the crystal's structure and ground state.", "The crystal has moments on Ru, which has no U, and in our tests on such compounds the gap in r²SCAN+U was typically a third of HSE06's.", "The ground state leaves out spin–orbit coupling, which is strong on Ru, and can change or remove the moments, and with them the order and any gap."]}, "run_times": {"this_property": ["r²SCAN single point with force-theorem magnetic anisotropy (8 atoms, 196 k-points, spin-polarised): 29 s on 4 vCPUs (AMD EPYC).", "r²SCAN single point with force-theorem magnetic anisotropy (8 atoms, 196 k-points, 1,568-point k-mesh for the non-self-consistent bands, spin-polarised): 29 s on 16 vCPUs (AMD EPYC).", "pymatgen, Ewald sums of magnetic dipoles: 1 s on 4 vCPUs (AMD EPYC).", "Together these used 9.7 vCPU-minutes."]}}